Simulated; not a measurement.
{"formula": "La2Ir3Al5", "space_group": "Ibam", "property": "plasma frequency and Fermi velocity", "method": {"name": "r²SCAN", "program": "The DFT code and BoltzTraP2 26.3.1", "known_error": "In our tests on 28 metals, its plasma frequencies missed the measured ones by 13% in the median and were mostly too high, most of all in the magnets Fe and FeSn, at 1.7 and 2.6 times the measured."}, "notes": ["BoltzTraP2 interpolated the bands from 1976 irreducible k-points. The sums over the Fermi surface are at 300 K, without spin–orbit coupling. The plasma frequency is Drude's, unscreened. All electrons are taken to have one mean free path λ, which isn't calculated. Correlations that make electrons heavier are left out."], "values": {"plasma_frequency_eV": 2.39, "rms_fermi_velocity_1e5_m_per_s": 2.78, "resistivity_times_mean_free_path_1e-16_ohm_m2": 26.2, "lowest_plasma_frequency_eV": 2.08, "highest_plasma_frequency_eV": 2.63, "resistivity_times_mean_free_path_along_best_axis_1e-16_ohm_m2": 21.9, "resistivity_times_mean_free_path_along_worst_axis_1e-16_ohm_m2": 32.3}, "structure": {"cell": {"a": 10.325, "b": 12.699, "c": 5.83}, "sites": [["La", "8j", 0.2257, 0.3603, 0], ["Ir", "4a", 0, 0, 0.25], ["Ir", "8j", 0.1021, 0.644, 0], ["Al", "4b", 0.5, 0, 0.25], ["Al", "8g", 0, 0.211, 0.25], ["Al", "8j", 0.163, 0.0891, 0]], "relaxed_in": "r²SCAN", "starting_structure": "a calculated one from the Alexandria database"}, "ground_state": {"method": "r²SCAN", "program": "dft", "energy_above_hull_meV_per_atom": 32, "magnetic_order": "none"}, "notes_on_the_results": {"notes": ["The plasma frequency is 2.63 eV along c, 2.41 along b and 2.08 along a, with a root mean square of 2.39. On their own k-mesh, these sums have 0.54 states per eV and atom at the Fermi level.", "The resistivity times λ is 21.9 × 10⁻¹⁶ Ω m² along c, 26.5 along b and 32.3 along a, with a harmonic mean of 26.2."]}, "run_times": {"this_property": ["r²SCAN single point with band energies, 11 runs (20 atoms, 135 k-points): from 11 s (bands at 98 k-points) to 65 s (bands at 659 k-points) on 16 vCPUs (AMD EPYC), summing to 7.1 min.", "BoltzTraP2, band interpolation and Boltzmann transport, 5 runs (20 atoms, 7 bands): from 2 s (51 irreducible k-points) to 20 s (1,976 irreducible k-points) on 4 vCPUs (AMD EPYC), summing to 32 s.", "Together these used 1.9 vCPU-hours."]}}